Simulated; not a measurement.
{"subject": "Diffusion of one Ru adatom on one layer of pseudomorphic Ir on Cu(111)", "series": ["Adatoms on one layer of pseudomorphic Ir on Cu(111), in which the adatom changes", "Ru adatoms on Cu(111), with a pseudomorphic cap beneath them, in which the cap changes"], "substrate": "The cell has Cu₄₈Ir₁₆ and one adatom, in 10.07 × 10.07 Å at 60°, and is 21.7 Å high. It was cut from the fcc crystal (a = 3.561 Å in r²SCAN+rVV10), with close-packed rows along x, and its lowest 32 atoms are held. The added element's arrangement is a chosen model, begun on the sites that continue the metal's own stacking, and wasn't compared with others, such as mixed, clustered or misfitted ones. The clean slab was relaxed in each semilocal method, also from one random shake, which found nothing lower by over 0.02 eV. The lowest site's slab was also relaxed without its adatom. That found nothing lower in r²SCAN+rVV10, PBEsol and RPBE. No other reconstruction was tried, whatever the real face does.", "method": {"r²SCAN+rVV10": "Plane-wave PAW in the DFT code, with a cutoff of 570 eV (the middle of a smooth one), 3 × 3 k-points centred on Γ, Gaussian smearing of 0.15 eV extrapolated to zero, and a dipole correction. Spin is collinear, with a free moment. Each site and saddle is converged to 0.03 eV/Å on DFT's own forces, and each saddle's DFT curvature along its path is negative or nearly zero, unless a doubt says otherwise. Forces had an SCF tolerance of 1e-6 eV an atom, which is looser than the default. Each energy had the default, and the program's search for lower electronic states.", "PBEsol": "Converged in the same way at its own lattice constant (+0.1%), with a cutoff of 420 eV. Its points began at r²SCAN+rVV10's, and it had no search of its own for other sites or paths. It also repeated the top of a rival route, which isn't printed. That is the higher in r²SCAN+rVV10, but the lower here, and so gives this method's barrier.", "RPBE": "Converged in the same way at its own lattice constant (+3.2%), with a cutoff of 420 eV. r²SCAN+rVV10's points didn't give its barriers, so it had a search of its own, from those paths.", "search": "The learned potential PET-MAD-S v1.6.0 and then PET-OMAD-S v1.0.0, corrected to this case's 89 r²SCAN+rVV10 points, proposed the structures. From 6 unlike places it found 11 sites and traced 25 paths between sites, and 6 exchanges with one surface atom, of which DFT followed the lowest if it came within about 0.6 eV of the hops. Every energy here is DFT's, but which sites a saddle joins, and the stability of each point in other directions, rest on that corrected potential. An exchange that DFT didn't follow can still end far below the adatom's lowest site.", "left_out": "The energies have no zero-point or thermal part, and no spin–orbit coupling. The cell is neutral, and the surface has no defects but those named."}, "known_errors": ["No measurement on a strained, capped, alloyed or partly covered metal was compared. Against 87 measured barriers on flat faces, mostly of metals, r²SCAN+rVV10's median error is 26% (0.08 eV), more often too high than too low, which misses our mark of 20%. Between cases that share an adatom or a substrate and differ by over 0.1 eV, it has the right order in 169 of 186 pairs, with a mean error of 47% of the mean difference. The measurements have errors too, and those of different laboratories sometimes differ severalfold. On the 67 that all three have, the median errors are 25% in r²SCAN+rVV10, 26% in PBEsol and 19% in RPBE.", "Against 26 measured adsorption energies of metal atoms, nearly all on metals, r²SCAN+rVV10's median error is 26% (0.53 eV; always guessing the measured median gives 15%), and it binds too strongly in 21. That misses our mark of 10%.", "A harder search from other starts, begun on another potential, was made for 24 random cases of this sort. It changed none of 31 barriers by over 0.03 eV, and 2 more had a value in only one of the searches. Rearranged structures are only met by chance, and it met one over 0.1 eV below the usual search's lowest in 1 of those cases. In one its lowest site was 1.6 eV (20%) higher.", "In 15 random cases on flat metals, two more layers with a finer k-mesh and more vacuum changed barriers by a mean of 0.01 eV (2% of their mean size) and at most 0.03 eV, and adsorption energies by a mean of 0.04 eV (1% or less of their mean size) and at most 0.14 eV. In 1 case the larger cell gave no barrier. In one more the two cells' lowest sites were unlike structures, 2.8 eV apart.", "In 11 random cases on flat metals, a wider cell changed barriers by a mean of 0.01 eV (3% of their mean size) and at most 0.07 eV, and adsorption energies by a mean of 0.04 eV (1% of their mean size) and at most 0.11 eV. In one more the two cells' lowest sites were unlike structures, 1.1 eV apart."], "meanings": "An adsorption energy is from the clean slab and the free atom, and is negative where the atom binds. A barrier for hopping is the highest saddle on the lowest route that was found from the adatom's lowest site to a copy of it, less that site's energy. A structure counts as rearranged, and not as a site, if an atom of the slab has left its place, or if the adatom lies over 2 Å below where it would touch the slab from above (by covalent radii).", "energies_eV": {"barrier for hopping, in the easiest direction": {"r²SCAN+rVV10": 0.316, "PBEsol": 0.487, "RPBE": 0.394}, "adsorption energy": {"r²SCAN+rVV10": -5.125, "PBEsol": -5.919, "RPBE": -4.515}}, "agreement_between_methods": ["The barrier for hopping spans 0.171 eV among these 3 methods, or 43% of their mean size.", "The adsorption energy spans 1.404 eV among these 3 methods, or 27% of their mean size.", "They agree on the sign of each energy that more than one of them gives."], "rates_per_second": {"about": "At 25, 100, 250 and 400 °C, for crossing one copy of that saddle from the site that its barrier counts from, by transition-state theory with no tunnelling or recrossing. The prefactors haven't been checked against measurements, and an error of 0.1 eV in a barrier changes a rate 49-fold at 25 °C and 5.6-fold at 400 °C.", "hopping, in the easiest direction": {"prefactor": "6.2e12, 7.8e12, 1.1e13, 1.4e13 (assumed to be kT/h, so these rates may be tenfold off or more)", "r²SCAN+rVV10": "2.8e7, 4.2e8, 9.8e9, 6.0e10", "PBEsol": "3.6e4, 2.1e6, 2.2e8, 3.2e9", "RPBE": "1.4e6, 3.7e7, 1.7e9, 1.6e10", "fastest_over_slowest": "7.8e2, 2.0e2, 44, 19"}}, "routes_in_r²SCAN+rVV10": {"barrier for hopping, in the easiest direction": "Routes of this height span the whole plane. On the corrected potential one of them has 8 moves, of 0.9, 0.1, 0.2, 0.4, 0.4, 0.2, 0.1 and 0.9 Å, and advances by (1.3, -2.2) Å. A move of under 0.3 Å is the surface's own rearrangement, such as a dimer's flip."}, "sites_and_saddles_in_r²SCAN+rVV10": {"lowest site": {"nearest_neighbours_A": "3 Ir at 2.40", "height_over_the_clean_slab's_outermost_atom_A": 2.54, "most_displaced_atom_of_the_slab": "Ir, by 0.71 Å", "adatom's_Bader_charge_e": 0.27, "adatom's_Hirshfeld_moment_muB": 1.12, "cell's_moment_muB": 1.55, "change_in_the_work_function_eV": -1.16, "atoms_around_the_adatom_A": "Ru 0.00 0.00 0.00; Ir 1.34 0.77 -1.84; Ir -1.34 0.77 -1.84; Ir 0.00 -1.54 -1.84; Ir 0.00 2.80 -2.64; Ir 2.42 -1.40 -2.64; Ir -2.43 -1.40 -2.64; Cu 0.00 0.00 -4.13"}, "saddle of the hop": {"energy_over_the_lowest_site_eV": 0.316, "nearest_neighbours_A": "1 Ir at 2.40, 1 Ir at 2.42, 1 Ir at 2.52", "height_over_the_clean_slab's_outermost_atom_A": 2.22, "most_displaced_atom_of_the_slab": "Ir, by 0.95 Å, with its neighbours 1 Ru at 2.52, 1 Ir at 2.55, 1 Ir at 2.58, 1 Ir at 2.59, 1 Ir at 2.60, 2 Ir at 2.68 Å", "adatom's_Bader_charge_e": 0.36, "adatom's_Hirshfeld_moment_muB": 1.89, "cell's_moment_muB": 2.34, "change_in_the_work_function_eV": -0.92, "adatom's_rough_share_of_the_motion_along_the_path": 0.38, "atoms_around_the_adatom_A": "Ru 0.00 0.00 0.00; Ir -0.72 -1.13 -1.99; Ir 0.65 1.12 -2.04; Ir -1.91 1.03 -1.27; Ir 1.83 -1.13 -2.21; Ir 0.57 -3.24 -1.44; Ir -0.79 3.15 -2.29; Ir 3.17 1.10 -2.20; Ir -3.17 -1.08 -2.33"}, "other site 1": {"energy_over_the_lowest_site_eV": 0.03, "nearest_neighbours_A": "1 Ir at 2.44, 1 Ir at 2.45, 1 Ir at 2.48, 1 Ir at 2.56", "height_over_the_clean_slab's_outermost_atom_A": 2.04, "most_displaced_atom_of_the_slab": "Ir, by 1.00 Å, with its neighbours 2 Ir at 2.56, 1 Ir at 2.58, 3 Ir at 2.64 Å", "adatom's_Bader_charge_e": 0.29, "adatom's_Hirshfeld_moment_muB": 0.85, "cell's_moment_muB": 0.4, "change_in_the_work_function_eV": -0.7, "atoms_around_the_adatom_A": "Ru 0.00 0.00 0.00; Ir 1.21 -0.10 -2.12; Ir -1.42 -0.18 -1.99; Ir -0.18 2.01 -1.45; Ir -0.07 -2.25 -1.22; Ir 2.42 1.88 -1.04; Ir -2.75 2.02 -1.98; Ir 2.37 -2.37 -2.14; Ir -2.53 -2.47 -2.10"}, "other site 2": {"energy_over_the_lowest_site_eV": 0.042, "nearest_neighbours_A": "1 Ir at 2.48, 1 Ir at 2.51, 1 Ir at 2.52, 1 Ir at 2.57", "height_over_the_clean_slab's_outermost_atom_A": 1.98, "most_displaced_atom_of_the_slab": "Ir, by 1.18 Å, with its neighbours 1 Ir at 2.55, 1 Ir at 2.59, 1 Ir at 2.60, 1 Ir at 2.62, 1 Ir at 2.63, 1 Ir at 2.67, 1 Ru at 3.06 Å", "adatom's_Bader_charge_e": 0.34, "adatom's_Hirshfeld_moment_muB": 1.64, "cell's_moment_muB": 1.79, "change_in_the_work_function_eV": -0.63, "atoms_around_the_adatom_A": "Ru 0.00 0.00 0.00; Ir 0.50 -1.06 -2.18; Ir -0.64 1.42 -1.97; Ir -1.95 -0.69 -1.44; Ir 1.82 1.32 -1.26; Ir -0.63 -2.88 -0.81; Ir 1.96 -2.93 -1.47; Ir 3.08 -0.76 -2.13; Ir -3.24 1.54 -1.93; Ir 0.74 3.56 -2.05"}, "other site 3": {"energy_over_the_lowest_site_eV": 0.067, "nearest_neighbours_A": "1 Ir at 2.42, 2 Ir at 2.48, 1 Ir at 2.64", "height_over_the_clean_slab's_outermost_atom_A": 1.99, "most_displaced_atom_of_the_slab": "Ir, by 0.97 Å, with its neighbours 1 Ir at 2.58, 1 Ir at 2.59, 2 Ir at 2.60, 1 Ir at 2.62, 1 Ir at 2.66, 1 Ru at 3.03 Å", "adatom's_Bader_charge_e": 0.31, "adatom's_Hirshfeld_moment_muB": 1.22, "cell's_moment_muB": 0.84, "change_in_the_work_function_eV": -0.66, "atoms_around_the_adatom_A": "Ru 0.00 0.00 0.00; Ir 1.07 0.27 -2.16; Ir -1.54 0.30 -1.92; Ir -0.29 -1.90 -1.57; Ir -0.19 2.37 -1.14; Ir 2.25 -1.74 -1.03; Ir 2.26 2.49 -2.05; Ir -2.85 -1.90 -1.98; Ir 3.54 0.31 -2.02"}}, "in_the_other_searches": {"RPBE": {"lowest site": {"place": "an hcp hollow (above an atom of the second layer)", "nearest_neighbours_A": "3 Ir at 2.41", "size_of_the_adatom's_moment_muB": 0.0}, "saddle of the easiest hop": {"place": "0.3 Å from an fcc hollow (above no atom of the second layer)", "nearest_neighbours_A": "2 Ir at 2.42, 1 Ir at 2.44", "size_of_the_adatom's_moment_muB": 0.0}}}, "clean_surface": {"work_function_eV": {"r²SCAN+rVV10": 5.76, "PBEsol": 5.72, "RPBE": 5.53}, "top_layer's_d_band_centre_from_the_Fermi_level_eV": {"r²SCAN+rVV10": {"Ir": -2.49}}}, "free_atom": {"moment_muB": {"r²SCAN+rVV10": 4.0, "PBEsol": 4.0, "RPBE": 4.0}}, "notes_on_the_results": {"doubts": ["The methods give the adatom unlike spins at its lowest site, with 1.1 μB in r²SCAN+rVV10, 0.0 μB in PBEsol and 0.0 μB in RPBE."]}, "run_times": ["r²SCAN+rVV10 relaxation of a bulk metal in the DFT code (1 atoms): 8 s on 8 vCPUs (AMD EPYC).", "r²SCAN+rVV10 relaxation of a clean slab (64 atoms): 889 s on 16 vCPUs (AMD EPYC).", "search for sites and paths on the learned potential PET-MAD-S v1.6.0 (65 atoms): 3,414 s on 8 vCPUs (AMD EPYC).", "r²SCAN+rVV10 single points that steer the search in the DFT code, 17 runs (65 atoms): 94 to 551 s each on 16 vCPUs (AMD EPYC, Intel Xeon).", "search for sites and paths on the learned potential PET-OMAD-S v1.0.0, corrected to the DFT points so far, 5 runs (65 atoms): 287 to 521 s each on 16 vCPUs (AMD EPYC, Intel Xeon).", "search for sites and paths on the learned potential PET-OMAD-S v1.0.0, corrected to the DFT points so far, 6 runs (65 atoms): 169 to 384 s each on 8 vCPUs (AMD EPYC, Intel Xeon).", "r²SCAN+rVV10 points that settle a minimum, and its search for lower states, in the DFT code, 5 runs (65 atoms): 830 to 1,832 s each on 16 vCPUs (AMD EPYC, AMD EPYC 9755, Intel Xeon).", "r²SCAN+rVV10 points that settle a saddle, and its search for lower states, in the DFT code, 3 runs (65 atoms): 714 to 973 s each on 16 vCPUs (AMD EPYC).", "r²SCAN+rVV10 single point of a clean slab, with the search for lower states, in the DFT code (64 atoms): 807 s on 16 vCPUs (AMD EPYC).", "r²SCAN+rVV10 states of a free atom in the DFT code (1 atoms): 60 s on 8 vCPUs (AMD EPYC).", "PBEsol relaxation of a bulk metal in the DFT code (1 atoms): 7 s on 8 vCPUs (AMD EPYC).", "PBEsol relaxation of a clean slab, 2 runs (64 atoms): 15 to 177 s each on 16 vCPUs (AMD EPYC).", "PBEsol single point of a clean slab, with the search for lower states, in the DFT code (64 atoms): 260 s on 16 vCPUs (AMD EPYC).", "PBEsol states of a free atom in the DFT code (1 atoms): 14 s on 8 vCPUs (AMD EPYC).", "PBEsol points that settle a minimum, and its search for lower states, in the DFT code, 3 runs (65 atoms): 393 to 1,375 s each on 16 vCPUs (AMD EPYC, Intel Xeon).", "PBEsol points that settle a saddle, and its search for lower states, in the DFT code (65 atoms): 638 s on 16 vCPUs (Intel Xeon).", "RPBE relaxation of a bulk metal in the DFT code (1 atoms): 6 s on 8 vCPUs (AMD EPYC).", "RPBE relaxation of a clean slab, 2 runs (64 atoms): 20 to 181 s each on 16 vCPUs (AMD EPYC).", "RPBE single point of a clean slab, with the search for lower states, in the DFT code (64 atoms): 306 s on 16 vCPUs (AMD EPYC).", "RPBE states of a free atom in the DFT code (1 atoms): 16 s on 8 vCPUs (AMD EPYC).", "RPBE points that settle a minimum, and its search for lower states, in the DFT code, 3 runs (65 atoms): 924 to 1,522 s each on 16 vCPUs (AMD EPYC, Intel Xeon).", "RPBE points that settle a saddle, and its search for lower states, in the DFT code (65 atoms): 1,057 s on 16 vCPUs (Intel Xeon).", "r²SCAN+rVV10 points that settle a minimum, and its search for lower states, in the DFT code, 2 runs (65 atoms): 59 to 96 s each on one H100.", "r²SCAN+rVV10 single points that steer the search in the DFT code, 2 runs (65 atoms): 15 to 33 s each on one H100.", "r²SCAN+rVV10 points that settle a saddle, and its search for lower states, in the DFT code, 3 runs (65 atoms): 82 to 145 s each on one H100.", "PBEsol points that settle a saddle, and its search for lower states, in the DFT code, 3 runs (65 atoms): 46 to 93 s each on one H100.", "RPBE points that settle a saddle, and its search for lower states, in the DFT code, 4 runs (65 atoms): 63 to 84 s each on one H100.", "search for sites and paths on the learned potential PET-OMat-S v1.0.0, corrected to the DFT points so far (65 atoms): 421 s on 16 vCPUs (AMD EPYC).", "RPBE single points that steer the search in the DFT code (65 atoms): 10 s on one H100.", "search for sites and paths on the learned potential PET-OMat-S v1.0.0, corrected to the DFT points so far, 2 runs (65 atoms): 111 to 192 s each on 8 vCPUs (AMD EPYC, Intel Xeon).", "r²SCAN+rVV10 relaxation of a clean slab (64 atoms): 15 s on one H100.", "r²SCAN+rVV10 single point of a clean slab, with the search for lower states, in the DFT code (64 atoms): 50 s on one H100.", "PBEsol relaxation of a clean slab (64 atoms): 11 s on one H100.", "PBEsol single point of a clean slab, with the search for lower states, in the DFT code (64 atoms): 17 s on one H100.", "RPBE relaxation of a clean slab (64 atoms): 10 s on one H100.", "RPBE single point of a clean slab, with the search for lower states, in the DFT code (64 atoms): 19 s on one H100."]}